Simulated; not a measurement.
{"formula": "PaIBr3", "space_group": "C2/m", "property": "effective masses", "method": {"name": "r²SCAN+rVV10 without spin–orbit coupling or phonons, as the bare bands' conductivity masses, averaged over each edge's carriers at 300 K", "program": "The DFT code and BoltzTraP2 26.3.1"}, "notes": ["A carrier's mass is the harmonic mean over directions.", "The distance to the next band is the least at one k-point, among the states within 0.1 eV of the edge.", "The moments are held in their order, which a real crystal may have lost at 300 K. Another order, even of nearly the same energy, can halve or double a heavy mass.", "Values are capped at 50 mₑ. A heavier mass is only rough, and the interpolation's noise can make it far too light.", "In reality an actinide's 5f bands are much changed by spin–orbit coupling and by correlation, which are left out, so the figures for any edge that is made of them are only a rough guide.", "Coordinates of k are in the reciprocal axes of the conventional cell.", "The remaining notes are on the crystal's structure and ground state.", "Few compounds of Pa have been made, so a missing competing phase is likelier than usual.", "A partly filled 5f shell has several states in r²SCAN, and a calculation can end in one that is up to 0.1 eV per atom above the lowest, with another gap and another ranking of the magnetic orders. An order of the 5f electrons can distort a crystal far more here than it really does: in our tests it strained a cubic one by 3.5%.", "r²SCAN puts the filled 5f levels of protactinium too high and the empty ones too low, so the real gap may be much wider than r²SCAN's, as it was by 1.5 to 2 eV in our tests of three dioxides.", "With spin–orbit coupling a gap in r²SCAN+rVV10 is usually too narrow, so it needn't be nearer the real one than the gap without.", "r²SCAN+rVV10 can choose the wrong magnetic order, or give one to a crystal that really has none."], "caution": "Some of these results are doubtful; see the notes after them.", "values": {"electron_mass_mₑ": 13, "electron_masses_by_direction_mₑ": {"along b": 4.3, "at 18° from a": "over 50", "at 18° from the normal to the ab plane": "over 50"}, "electron_density_of_states_mass_mₑ": 15, "effective_density_of_conduction_states_at_300_K_per_cm3": 1.5e+21, "conduction_bottom_at": "near k = (0.19, 0.47, −0.11)", "distance_to_the_next_conduction_band_of_its_spin_eV": 0.06, "hole_mass_mₑ": "over 50", "hole_masses_by_direction_mₑ": {"normal to the bc plane": "over 50", "along b": "over 50", "along c": "over 50"}, "hole_density_of_states_mass_mₑ": 32, "effective_density_of_valence_states_at_300_K_per_cm3": 4.4e+21, "valence_top_at": "zone-boundary point k = (0.5, 0.5, 0)", "distance_to_the_next_valence_band_of_its_spin_eV": 1.45}, "structure": {"cell": {"a": 13.068, "b": 8.843, "c": 9.264, "beta": 134.27}, "sites": [["Pa", "4e", 0.25, 0.25, 0], ["I", "4i", 0.0186, 0, 0.7809], ["Br", "4i", 0.4493, 0, 0.1761], ["Br", "8j", 0.2322, 0.2579, 0.692]], "relaxed_in": "r²SCAN+rVV10", "starting_structure": "a calculated one from the Alexandria database"}, "ground_state": {"method": "r²SCAN+rVV10", "program": "dft", "energy_above_hull_meV_per_atom": 62, "magnetic_order": "antiferromagnetic", "kind_of_order_is_decided_in_this_method": false}, "notes_on_the_results": {"notes": ["The conduction band comes within 0.02 eV of its bottom at the zone-boundary point k = (0.5, 0.5, 0) too.", "Electrons, whose edge lies at a point near k = (0.19, 0.47, −0.11): 4.28 mₑ along b, 270 at 18° from a and 520 at 18° from the normal to the ab plane, with a harmonic mean of 12.5. Their band comes within 0.02 eV of that edge at the zone-boundary point k = (0.5, 0.5, 0), where the gap counts as direct. Their density-of-states mass, with all bands and valleys, is 15.5 mₑ. At the edge's own wavevector, the next band of its spin lies 0.28 eV higher. Among the states within 0.1 eV of the edge, that vertical distance falls to about 0.06 eV.", "Holes, whose edge lies at the zone-boundary point k = (0.5, 0.5, 0): 900 mₑ normal to the bc plane, 1900 along b and 22000 along c, with a harmonic mean of 1800. Their density-of-states mass, with all bands and valleys, is 31.5 mₑ. At the edge's own wavevector, the next band of its spin lies 1.77 eV lower. Among the states within 0.1 eV of the edge, that vertical distance falls to about 1.45 eV.", "HSE06 puts the conduction bottom at Γ, so the electrons' masses may differ from these.", "HSE06 puts the valence top at Γ, so the holes' masses may differ from these.", "The gap of these bands, 0.89 eV, is well under HSE06's, 2.72, so their edges may be other states than the real ones, or have other shapes.", "The remaining notes are on the crystal's structure and ground state.", "The crystal's relaxation began in space group Imma with 10 atoms in the primitive cell, and didn't keep that symmetry.", "The ground state's moments on protactinium are the spins alone, without the orbital moments that spin–orbit coupling brings. The real moments on protactinium, and their order, may be quite different, or they may vanish.", "The magnetic order is undecided, since the lowest states are too close to rank with confidence.", "The gap depends on the order: in r²SCAN+rVV10 and on the same k-points, another state, with a net moment of 1.0 μB per formula unit, has a gap that is 0.17 eV narrower."], "on_the_method": {"known_error": "We have no test on magnets or on bands as narrow as its electrons' and holes', whose masses depend strongly on the functional, and whose real carriers often hop as small polarons."}}, "run_times": {"this_property": ["r²SCAN+rVV10 single point with band energies, 5 runs (10 atoms, 105 k-points, spin-polarised): from 35 s (bands at 92 k-points) to 75 s (bands at 320 k-points) on 16 vCPUs (Intel Xeon), summing to 4.5 min.", "BoltzTraP2, band interpolation and Boltzmann transport (10 atoms, 8 bands, 313 irreducible k-points): 4 s on 4 vCPUs (AMD EPYC).", "Together these used 73 vCPU-minutes."]}}